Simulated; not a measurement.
{"formula": "K2NaInP2", "space_group": "Ibam", "property": "dielectric response", "method": {"name": "r²SCAN perturbation theory for the field, and r²SCAN+rVV10 finite displacements for the vibrations, at 0 K", "program": "dft", "known_error": "In our tests against measurements, in r²SCAN, electronic permittivities of main-group and closed-shell compounds were typically 4% too high (65 crystals), and static ones under 20 were 4% off (85, mostly measured at room temperature)."}, "notes": ["The indices and the reflectance, at normal incidence, hold well below the gap and above the vibrations, and the polarisability is by Clausius and Mossotti's relation. A single permittivity is a mean over directions, and the single index and the reflectance follow from the mean electronic permittivity. The principal indices are listed lowest first, and the birefringence is their spread.", "Tensors have x along a and y in the plane of a and b, and a Born tensor is that of the atom at its site's listed position, with a row for each direction of the field.", "The listed frequencies are harmonic, at Γ and transverse, with each degenerate set given once. Stability away from Γ wasn't calculated.", "The remaining notes are on the crystal's structure and ground state.", "The gap in r²SCAN+rVV10 is typically 20 to 30% too narrow, by our tests."], "structure": {"cell": {"a": 6.591, "b": 14.84, "c": 6.591}, "sites": [["K", "8j", 0.2369, 0.1765, 0], ["Na", "4a", 0, 0, 0.25], ["In", "4b", 0.5, 0, 0.25], ["P", "8j", 0.2167, 0.4004, 0]], "relaxed_in": "r²SCAN+rVV10", "starting_structure": "a measured one from the Crystallography Open Database"}, "values": {"static_permittivity": 11.2, "electronic_permittivity": 5.83, "ionic_permittivity": 5.36, "refractive_index": 2.41, "principal_refractive_indices": [2.247, 2.365, 2.614], "birefringence": 0.367, "reflectance_below_the_gap": 0.172, "electronic_polarisability_Å3_per_formula_unit": 23.7, "static_permittivity_tensor": [[10.1, 0, 0], [0, 8.59, 0], [0, 0, 14.9]], "electronic_permittivity_tensor": [[5.59, 0, 0], [0, 5.05, 0], [0, 0, 6.84]], "born_charges_e": [{"site": "K", "mean": 1.14, "tensor": [[1.01, -0.23, 0], [-0.06, 1.33, 0], [0, 0, 1.07]]}, {"site": "Na", "mean": 0.81, "tensor": [[1.3, 0, 0], [0, 0.29, 0], [0, 0, 0.85]]}, {"site": "In", "mean": 2.09, "tensor": [[1.62, 0, 0], [0, 1.13, 0], [0, 0, 3.52]]}, {"site": "P", "mean": -2.59, "tensor": [[-2.47, 0.6, 0], [0.49, -2.04, 0], [0, 0, -3.25]]}], "infrared_active_frequencies_cm-1": [82, 83, 97, 117, 134, 137, 145, 178, 214, 220, 228, 248, 264], "permittivity_that_each_adds": [0.28, 0.73, 0.13, 0.22, 0.18, 0.0, 0.71, 0.03, 1.77, 0.0, 0.78, 0.19, 0.33], "other_optical_frequencies_cm-1": [78, 79, 88, 89, 92, 99, 102, 118, 135, 140, 160, 176, 179, 199, 228, 238, 241, 251, 269, 273], "highest_polar_longitudinal_frequency_cm-1": 293}, "ground_state": {"method": "r²SCAN+rVV10", "program": "dft", "energy_above_hull_meV_per_atom": 0, "magnetic_order": "none"}, "notes_on_the_results": {"notes": ["Of the 5.36 that the ions add to the mean permittivity, 1.77 comes from the vibration at 214 cm⁻¹ (kinetic energy 69% P, 16% In and 15% Na), 0.78 from that at 228 cm⁻¹ (58% Na and 40% P) and 0.73 from that at 83 cm⁻¹ (71% K and 23% In). The lowest vibration that adds 0.1 or more is at 82 cm⁻¹ (73% K and 20% In), and adds 0.28. The polar vibrations' mean frequency, weighted by what each adds and taken over inverse squares, is 137 cm⁻¹.", "The lowest optical vibration's kinetic energy is 100% K, and the highest one's 100% P.", "The structure's symmetry forbids piezoelectricity."]}, "run_times": {"this_property": ["r²SCAN+rVV10 finite-difference Γ-point phonons with their ground state (12 atoms, 48 k-points): 45 s on 16 vCPUs (AMD EPYC).", "r²SCAN DFPT permittivity and Born charges with their ground state (12 atoms, 48 k-points, further k-points of its own for the field's response): 35 s on 16 vCPUs (AMD EPYC).", "Together these used 21 vCPU-minutes."]}}